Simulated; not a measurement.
{"formula": "Li2Pb3NpS6", "space_group": "C2/m", "property": "effective masses", "method": {"name": "r²SCAN without spin–orbit coupling or phonons, as the bare bands' conductivity masses, averaged over each edge's carriers at 300 K", "program": "The DFT code and BoltzTraP2 26.3.1", "known_error": "We have no test on magnets or on bands as narrow as its electrons', whose masses depend strongly on the functional, and whose real carriers often hop as small polarons."}, "notes": ["A carrier's mass is the harmonic mean over directions.", "The distance to the next band is the least at one k-point, among the states within 0.1 eV of the edge.", "The masses are averaged over magnetic domains.", "The moments are held in their order, which a real crystal may have lost at 300 K. Another order, even of nearly the same energy, can halve or double a heavy mass.", "In reality an actinide's 5f bands are much changed by spin–orbit coupling and by correlation, which are left out, so the figures for any edge that is made of them are only a rough guide.", "The remaining notes are on the crystal's structure and ground state.", "A partly filled 5f shell has several states in r²SCAN, and a calculation can end in one that is up to 0.1 eV per atom above the lowest, with another gap and another ranking of the magnetic orders.", "The ground state's moments on neptunium are the spins alone, without the orbital moments that spin–orbit coupling brings. The real moments on neptunium, and their order, may be quite different, or they may vanish.", "r²SCAN puts the filled 5f levels of neptunium too high and the empty ones too low, so the real gap may be much wider than r²SCAN's.", "With spin–orbit coupling a gap in r²SCAN is usually too narrow, so it needn't be nearer the real one than the gap without.", "r²SCAN can choose the wrong magnetic order, or give one to a crystal that really has none."], "caution": "Some of these results are doubtful; see the notes after them.", "structure": {"cell": {"a": 6.937, "b": 12.114, "c": 7.11, "beta": 107.77}, "sites": [["Li", "4g", 0, 0.1843, 0], ["Pb", "2c", 0, 0, 0.5], ["Pb", "4h", 0, 0.3328, 0.5], ["Np", "2b", 0, 0.5, 0], ["S", "4i", 0.2655, 0, 0.2451], ["S", "8j", 0.2381, 0.3407, 0.2172]], "relaxed_in": "r²SCAN", "starting_structure": "a calculated one from the Alexandria database"}, "values": {"electron_mass_mₑ": 7.8, "electron_masses_by_direction_mₑ": {"at 8° from c": 5.0, "along b": 8.2, "at 8° from the normal to the bc plane": 16}, "electron_density_of_states_mass_mₑ": 9.5, "effective_density_of_conduction_states_at_300_K_per_cm3": 7.4e+20, "distance_to_the_next_conduction_band_of_its_spin_eV": 0.0, "hole_mass_mₑ": 1.0, "hole_masses_by_direction_mₑ": {"at 2° from c": 0.59, "at 2° from the normal to the bc plane": 1.6, "along b": 1.8}, "hole_density_of_states_mass_mₑ": 1.0, "effective_density_of_valence_states_at_300_K_per_cm3": 2.7e+19, "distance_to_the_next_valence_band_of_its_spin_eV": 0.16}, "ground_state": {"method": "r²SCAN", "program": "dft", "energy_above_hull_meV_per_atom": 15, "magnetic_order": "antiferromagnetic"}, "notes_on_the_results": {"notes": ["The magnetic cell is twice as large as the crystal's primitive cell. That folds the bands, so the next band can be the same one, brought from another wavevector.", "A check of the slopes at some points suggests that the interpolation makes the electrons about 11% too heavy."]}, "run_times": {"this_property": ["r²SCAN single point with band energies, 6 runs (24 atoms, 80 k-points, spin-polarised): from 1.8 min (bands at 1 k-point) to 9.1 min (bands at 320 k-points) on 16 vCPUs (Intel Xeon), summing to 29 min.", "BoltzTraP2, band interpolation and Boltzmann transport (24 atoms, 16 bands, 575 irreducible k-points): 7 s on 4 vCPUs (Intel Xeon).", "Together these used 7.7 vCPU-hours."]}}